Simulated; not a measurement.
{"formula": "Ba2Au2SnAs", "space_group": "P-6m2", "property": "electric field gradients and quadrupole couplings", "method": {"name": "r²SCAN", "program": "dft", "known_error": "These runs use the DFT code's usual PAW data, as the ground state did."}, "notes": ["The gradients are for atoms at rest. Vzz is the tensor's principal value of largest size. A coupling is the size of eQVzz/h, for the isotope's tabulated quadrupole moment Q (Stone, IAEA, INDC(NDS)-0833, 2021). A site's number counts its element's sites in the structure's order.", "Spin–orbit coupling is left out, which can move the gradients at and beside Au and Sn. In our tests it moved some heavy elements' by next to nothing, and Bi's in Bi₂Se₃ by over half.", "The gradients are those of the magnetic state, whose order, uneven filling of the orbitals or slight distortion can give a site a gradient or an asymmetry that the structure's symmetry forbids. Where it makes a site's atoms differ, the largest is given. An NQR line leaves out the hyperfine field of that order, which would split it."], "caution": "Some of these results are doubtful; see the notes after them.", "structure": {"cell": {"a": 4.651, "c": 9.561}, "sites": [["Ba", "2g", 0, 0, 0.2355], ["Au", "1c", "1/3", "2/3", 0], ["Au", "1f", "2/3", "1/3", 0.5], ["Sn", "1d", "1/3", "2/3", 0.5], ["As", "1e", "2/3", "1/3", 0]], "relaxed_in": "r²SCAN", "starting_structure": "a calculated one from the Open Quantum Materials Database"}, "values": {"sites": {"Ba": {"Vzz_1e21_V_per_m2": -3.72, "asymmetry": 0.0, "isotope": "137Ba", "quadrupole_coupling_size_MHz": 21.2, "highest_NQR_line_MHz": 10.6}, "Au1": {"Vzz_1e21_V_per_m2": 41.4, "asymmetry": 0.0, "Vzz_axis": "along c", "isotope": "197Au", "quadrupole_coupling_size_MHz": 547, "highest_NQR_line_MHz": 274}, "Au2": {"Vzz_1e21_V_per_m2": 28.1, "asymmetry": 0.0, "Vzz_axis": "along c", "isotope": "197Au", "quadrupole_coupling_size_MHz": 372, "highest_NQR_line_MHz": 186}, "Sn": {"Vzz_1e21_V_per_m2": -9.19, "asymmetry": 0.0}, "As": {"Vzz_1e21_V_per_m2": -21.3, "asymmetry": 0.0, "isotope": "75As", "quadrupole_coupling_size_MHz": 160, "highest_NQR_line_MHz": 80.0}}}, "ground_state": {"method": "r²SCAN", "program": "dft", "energy_above_hull_meV_per_atom": 23, "magnetic_order": "ferromagnetic", "kind_of_order_is_decided_in_this_method": false}, "notes_on_the_results": {"notes": ["At Au2, a coarser mesh of k-points changes the gradient by 5%.", "By Löwdin's projections in the DFT code, Au1's d orbitals hold 9.67 electrons, and dxy + dx²−y² − (dxz + dyz)/2 − dz² is −0.04, with z along the axis of Vzz; Au2's d orbitals hold 9.65 electrons, and dxy + dx²−y² − (dxz + dyz)/2 − dz² is −0.07, with z along the axis of Vzz. These counts move charge from anions to cations, so they compare only between sites with like neighbours, and to about 0.03 electron. A positive imbalance makes Vzz more positive, but uneven p orbitals, which aren't counted, often outweigh it.", "The gradient at Au1 and Au2 is less sure than the known error says. Those of linear gold(I) were 11 to 38% too small, and those of square-planar gold(III) up to 1.9 mm/s off, most of all where the measured one is near zero.", "At Ba, Sn and As, a coarser mesh of k-points may change the gradient by up to a quarter, or by 0.04 × 10²¹ V/m² where it is small.", "The remaining notes are on the crystal's structure and ground state.", "The magnetic order is undecided, since no order with opposed spins was tried. DFT often gives a metal weak moments that the real one lacks, so this one's may not be real."]}, "run_times": {"this_property": ["r²SCAN single point with electric field gradients, 3 runs (6 atoms, 2,700 k-points, spin-polarised): 2.8 to 6.8 min each on 4 vCPUs (Intel Xeon), summing to 16 min.", "r²SCAN search for the lowest filling of the orbitals with electric field gradients (6 atoms, 2,700 k-points, spin-polarised): 4.0 min on 4 vCPUs (Intel Xeon).", "r²SCAN single point with electric field gradients on a coarser k-mesh as a check, 3 runs (6 atoms, 1,372 k-points, spin-polarised): 1.8 to 3.1 min each on 4 vCPUs (Intel Xeon), summing to 6.8 min.", "r²SCAN search for the lowest filling of the orbitals with electric field gradients on a coarser k-mesh as a check (6 atoms, 1,372 k-points, spin-polarised): 1.9 min on 4 vCPUs (Intel Xeon).", "r²SCAN single point (6 atoms, 726 k-points, spin-polarised): 1.7 min on 4 vCPUs (AMD EPYC).", "Together these used 2.0 vCPU-hours."]}}